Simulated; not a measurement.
{"formula": "Sr2Rh2ZnGa", "space_group": "Ibam", "property": "optical response and colour of a metal", "method": {"name": "r²SCAN", "program": "dft", "known_error": "In our tests on 21 metals, its reflectance near 633 nm missed the measured one by 4 percentage points in the median, but by 19 to 28 in copper, TiN and AuAl₂, and in an earlier test by 38 in VN."}, "notes": ["The spectrum is that of independent particles, without local fields or spin–orbit coupling. The free electrons' damping isn't calculated, but taken as 0.1 eV. The transitions between bands are smeared by 0.1 eV, and their lifetimes, which would smooth peaks and dips, are left out.", "A reflectance is a flat surface's at normal incidence, and the colour is that of its mirror reflection in daylight. They and ε are means over polarisations. The film is free-standing and has that mean ε, and the sunlight is AM1.5G. The sphere is far smaller than the wavelength, and a value for a range is a mean over photon energy.", "The lowest plasmon is taken as the first energy at which ε₁ rises through zero with an ε₂ under 2, or under 5 if that zero is sharp. The strongest peak of energy loss can lie far higher."], "values": {"unscreened_plasma_energy_of_free_electrons_eV": 3.62, "least_unscreened_plasma_energy_over_polarisations_eV": 1.96, "polarisation_of_plasmon_and_onset": "along c", "lowest_plasmon_eV": 5.64, "interband_onset_eV": null, "reflectance_percent": {"450 nm": 58, "550 nm": 58, "633 nm": 62, "650 nm": 62}, "permittivity_at_633_nm": {"ε1": -7.5, "ε2": 18}, "interband_ε2": {"0.5 eV": 53, "0.75 eV": 40, "1 eV": 24, "1.25 eV": 26, "1.5 eV": 23, "2 eV": 17, "3 eV": 8.5, "5 eV": 2.8}, "plasmonic_quality_−ε1/ε2_at_633_nm": 0.42, "colour_CIELAB": {"L*": 81, "a*": 2, "b*": 0, "C*": 2}, "sunlight_absorbed_by_an_opaque_piece_percent": 38, "daylight_through_a_10_nm_film_percent": 28, "width_of_hyperbolic_range_eV": 0.0, "absorption_of_a_small_sphere_in_water_um2_per_um3": {"400 to 700 nm": 21, "700 to 1350 nm": 5.1}, "mean_interband_ε2_from_800_to_2500_nm": 32}, "structure": {"cell": {"a": 6.169, "b": 14.284, "c": 6.181}, "sites": [["Sr", "8j", 0.2478, 0.1669, 0], ["Rh", "8j", 0.2405, 0.4103, 0], ["Zn", "4a", 0, 0, 0.25], ["Ga", "4b", 0.5, 0, 0.25]], "relaxed_in": "r²SCAN", "starting_structure": "a calculated one from the Alexandria database"}, "ground_state": {"method": "r²SCAN", "program": "dft", "energy_above_hull_meV_per_atom": 89, "magnetic_order": "none"}, "notes_on_the_results": {"notes": ["The free electrons' plasma energy is 3.62 eV (4.2 along a, 2.0 along b and 4.2 along c). The plasmon is given for light polarised along c, where the crystal conducts best. With the transitions between bands, the lowest plasmon lies at 5.64 eV, where that polarisation's ε₁ rises through zero and ε₂, with the free electrons' part, is 1.9. By axis, the lowest plasmons are: 5.60 eV along a, none under 8 eV (a zero at 0.30 eV is too damped) along b and 5.64 eV along c.", "For light polarised along c, the ε₂ of the transitions between bands is already over 1 at 0.3 eV, the lowest energy that is looked at, so no onset is given. A clear window, in which it stays under 1 just above the plasmon, is looked for only where the plasmon lies under 5 eV.", "Between 0.5 and 5 eV, a small sphere of it in water absorbs with its most prominent peak at 4.52 eV, where its cross-section for each volume is 117 μm² per μm³ and ε is −2.2 + 3.1i for the polarisation that absorbs most. The sphere's plasmon needs ε₁ near −3.5 and a small ε₂.", "From 0.31 eV to 1.75 eV, ε₁ is negative for one polarisation and positive for another, and that is the widest of several such stretches. But to count as hyperbolic it has to be larger in size than ε₂ in both, and no such range is 0.05 eV wide. Within that stretch it comes nearest at 1.32 eV, where ε is −14 + 25i along a, 17 + 21i along b and −16 + 25i along c."]}, "run_times": {"this_property": ["r²SCAN single point with independent-particle optics (12 atoms, 200 k-points, 100-point k-mesh for the optics, 197 bands, k·p interpolation between the k-points): 3.9 min on 4 vCPUs (Intel Xeon)."]}}